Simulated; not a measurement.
{"formula": "Fe2V3Sb(PO4)6", "space_group": "P1", "property": "orbital make-up of the electronic states", "method": {"name": "r²SCAN+U (U = 2.5 eV on Fe and 1 eV on V), with Löwdin's projections of the states", "program": "our DFT code", "known_error": "In our tests on eleven compounds of Cr to Ni, VASP's U, which acts on other orbitals than our DFT code's, gave the d states 1 to 9 points more of the valence edge, in one made the lowest empty state another band's, and moved the d states' centre up by up to 0.4 eV and the anion's p down by up to 0.6 in the five where those were compared, while another choice of orbitals often changes a share by 10 to 60% of itself."}, "notes": ["Our DFT code projects the states on free atoms' orbitals, made orthogonal by Löwdin's method, and our own script averages over energy, so counts and shares are approximate.", "A shell's centre is the mean energy of the middle 80% of its filled states, over all its element's atoms, and its marks are the means around their 10% and 90% points. Its count includes its share of the bonds, so a formally empty shell has one too.", "Energies are from the valence-band top, and states are counted down to −12 eV, or −17 for Sb 5s. A shell may have gaps between its marks, so its centre is a mean and needn't be a level. Weight in a distant band can pull a mark far out, and the centre too.", "The U lowers the filled states of the shell that it acts on and raises the empty ones, so these figures depend on its size.", "The shares of the highest filled and the lowest empty state are means over any states that are degenerate with them. Those within 0.3 eV can differ, since a flatter band nearby can outweigh that state.", "The rest of the states lies in shells that aren't named, such as most elements' outer s, or in no orbital, as between the atoms. Most metals' empty p shells aren't projected on, so their neighbours' counts and shares take in part of that weight.", "These states are calculated without spin–orbit coupling, which would split Sb 5p.", "The remaining notes are on the crystal's structure and ground state.", "In our tests on oxides, the gap in r²SCAN with a U missed measured ones by 0.5 eV on average, and was about as often too wide as too narrow.", "r²SCAN+U can choose the wrong magnetic order, or give one to a crystal that really has none.", "With a U, an order of the d orbitals can distort a crystal far more than it really does."], "caution": "Some of these results are doubtful; see the notes after them.", "structure": {"cell": {"a": 8.454, "b": 8.574, "c": 8.583, "alpha": 119.86, "beta": 119.5, "gamma": 90.09}, "sites": [["Fe", "1a", 0, 0, 0], ["Fe", "1a", 0.4958, 0.5071, 0.0103], ["V", "1a", 0.1444, 0.8586, 0.7174], ["V", "1a", 0.3573, 0.6413, 0.2842], ["V", "1a", 0.8583, 0.1419, 0.281], ["Sb", "1a", 0.6437, 0.3573, 0.7144], ["P", "1a", 0.047, 0.5431, 0.7881], ["P", "1a", 0.2481, 0.0388, 0.4968], ["P", "1a", 0.4549, 0.2468, 0.2043], ["P", "1a", 0.5461, 0.7521, 0.7893], ["P", "1a", 0.7555, 0.9563, 0.5003], ["P", "1a", 0.9592, 0.4594, 0.2095], ["O", "1a", 0.0599, 0.739, 0.8265], ["O", "1a", 0.0922, 0.0639, 0.3249], ["O", "1a", 0.1094, 0.4955, 0.1735], ["O", "1a", 0.1942, 0.0109, 0.6267], ["O", "1a", 0.2405, 0.555, 0.9643], ["O", "1a", 0.2568, 0.0919, 0.0368], ["O", "1a", 0.317, 0.8878, 0.3842], ["O", "1a", 0.3896, 0.811, 0.8192], ["O", "1a", 0.4153, 0.2413, 0.6797], ["O", "1a", 0.4469, 0.4138, 0.1811], ["O", "1a", 0.4944, 0.3113, 0.4289], ["O", "1a", 0.5051, 0.6824, 0.5707], ["O", "1a", 0.5609, 0.5842, 0.8242], ["O", "1a", 0.5895, 0.7656, 0.3239], ["O", "1a", 0.6103, 0.1782, 0.1812], ["O", "1a", 0.6906, 0.1168, 0.6251], ["O", "1a", 0.7457, 0.9066, 0.9669], ["O", "1a", 0.7544, 0.4394, 0.0223], ["O", "1a", 0.8175, 0.0027, 0.3881], ["O", "1a", 0.8876, 0.5099, 0.8225], ["O", "1a", 0.913, 0.9421, 0.6812], ["O", "1a", 0.9376, 0.2627, 0.1703], ["O", "1a", 0.9885, 0.617, 0.4178], ["O", "1a", 0.9965, 0.3867, 0.5687]], "relaxed_in": "r²SCAN+U (U = 2.5 eV on Fe and 1 eV on V)", "starting_structure": "a calculated one from the Materials Project"}, "values": {"filled_shells": {"Fe 3d": {"electrons_per_atom": 6.1, "centre_eV": -4.04, "lower_mark_eV": -6.6, "upper_mark_eV": -1.1}, "V 3d": {"electrons_per_atom": 3.0, "centre_eV": -2.39, "lower_mark_eV": -7.4, "upper_mark_eV": -0.1}, "Sb 5s": {"electrons_per_atom": 0.7, "centre_eV": -12.14, "lower_mark_eV": -13.0, "upper_mark_eV": -6.4}, "Sb 5p": {"electrons_per_atom": 1.1, "centre_eV": -8.9, "lower_mark_eV": -10.9, "upper_mark_eV": -5.0}, "P 3p": {"electrons_per_atom": 1.0, "centre_eV": -6.91, "lower_mark_eV": -8.7, "upper_mark_eV": -4.0}, "O 2p": {"electrons_per_atom": 5.0, "centre_eV": -4.75, "lower_mark_eV": -8.4, "upper_mark_eV": -2.3}}, "shares_within_0.3_eV_of_the_valence_band_top_percent": {"V 3d": 73, "O 2p": 20, "Fe 3d": 3, "P 3p": 1, "the rest": 2}, "shares_within_0.3_eV_of_the_conduction_band_bottom_percent": {"V 3d": 84, "O 2p": 11, "P 3p": 2, "Fe 3d": 1, "the rest": 2}, "shares_of_the_highest_filled_state_percent": {"V 3d": 71, "O 2p": 25, "P 3p": 1, "Fe 3d": 1, "the rest": 2}, "shares_of_the_lowest_empty_state_percent": {"V 3d": 80, "O 2p": 10, "Sb 5s": 3, "P 3p": 2, "Fe 3d": 1, "the rest": 4}, "other_spins_edge_below_the_valence_band_top_eV": 0.08, "other_spins_edge_above_the_conduction_band_bottom_eV": 0.12, "top_and_bottom_have_opposite_spins": false}, "ground_state": {"method": "r²SCAN+U", "program": "our DFT code", "energy_above_hull_meV_per_atom": 31, "magnetic_order": "ferrimagnetic", "kind_of_order_is_decided_in_this_method": false}, "notes_on_the_results": {"notes": ["What a shell has below the lowest energy that is counted, as in the 2s bands of N, O and F, is left out, so its count can be short. That limit may run through a band here, so the marks and centres of Sb 5p may depend on it.", "The remaining notes are on the crystal's structure and ground state.", "The crystal's relaxation began in space group R3 with 36 atoms in the primitive cell, and didn't keep that symmetry.", "The magnetic order is undecided, since the lowest states are too close to rank with confidence.", "The electrons with a U may settle in several states, and this is the lowest that a search found in this cell."]}, "run_times": {"this_property": ["Our DFT code, r²SCAN+U single point with density of states (36 atoms, 4×4×4 k-mesh, 576-point k-mesh for the density of states, spin-polarised): 13 min on 16 vCPUs (AMD EPYC)."]}}